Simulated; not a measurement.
{"formula": "Sr2YGaTe5", "space_group": "Cmc2_1", "property": "refractive index and optical absorption", "method": {"name": "r²SCAN+rVV10 by independent particles, moved to HSE06's gap, without excitons, local fields, phonons or spin–orbit coupling", "program": "dft", "known_error": "In our tests on 54 crystals with direct gaps over 1.2 eV, it missed the refractive index measured below the gap by 3% on average, while Abbe numbers were about a quarter too high, and absorption near the edge was often only half the measured."}, "notes": ["If p, d or f levels of Te form a band edge, spin–orbit coupling mixes them, which can brighten a weak or forbidden transition, though not one that parity forbids, and can shrink the spread between polarisations.", "The onsets share the error of HSE06's gap. In our tests on 150 semiconductors to which it gave 1 to 4 eV, HSE06 missed the measured gap by 0.3 eV on average, and was up to about 1 eV too narrow in ionic ones.", "The remaining notes are on the crystal's structure and ground state.", "Without spin–orbit coupling, a narrow gap in r²SCAN+rVV10 of a compound of Sb, Te, Hg or Tl can be too wide as well as too narrow.", "With spin–orbit coupling a gap in r²SCAN+rVV10 is usually too narrow, so it needn't be nearer the real one than the gap without."], "caution": "Some of these results are doubtful; see the notes after them.", "values": {"refractive_index_at_long_wavelengths": 2.79, "electronic_permittivity": 7.78, "refractive_index_at_589_nm": 3.05, "refractive_index_at_589_nm_by_polarisation": {"along a": 3.13, "along b": 2.95, "along c": 3.07}, "birefringence_at_long_wavelengths": 0.15, "birefringence_at_589_nm": 0.18, "abbe_number": null, "onset_of_direct_absorption_at_1_per_μm_eV": 1.33, "onset_above_band_gap_eV": 0.09, "onset_of_direct_absorption_at_10_per_μm_eV": 2.72, "direct_absorption_at_589_nm_per_μm": 4.3, "efficiency_of_an_ideal_solar_cell_0.5_μm_thick_by_direct_absorption_percent": 29.2}, "structure": {"cell": {"a": 4.355, "b": 19.865, "c": 13.715}, "sites": [["Sr", "4a", 0, 0.1194, 0], ["Sr", "4a", 0, 0.1249, 0.3582], ["Y", "4a", 0, 0.2048, 0.6582], ["Ga", "4a", 0, 0.4404, 0.2521], ["Te", "4a", 0, 0.0438, 0.6399], ["Te", "4a", 0, 0.2937, 0.0055], ["Te", "4a", 0, 0.3134, 0.319], ["Te", "4a", 0, 0.3555, 0.6774], ["Te", "4a", 0, 0.4981, 0.9167]], "relaxed_in": "r²SCAN+rVV10", "starting_structure": "a calculated one from the Alexandria database"}, "ground_state": {"method": "r²SCAN+rVV10", "program": "dft", "energy_above_hull_meV_per_atom": 9, "magnetic_order": "none"}, "notes_on_the_results": {"notes": ["Every transition is moved up by 0.38 eV, which makes the least direct gap 1.24 eV, as in HSE06. That is also its band gap.", "The transition across r²SCAN+rVV10's least direct gap, at Γ, is weak: its Kane energy 2|p|²/m is 0.30 eV, as a mean over polarisations (0.00 along a, 0.90 along b and 0.00 along c). The first transition at that point whose mean Kane energy is 1 eV or more lies 0.06 eV higher.", "Some polarisation reaches 1 per μm at 1.31 eV, and at 1.61 eV all of them do, a spread of 0.30 eV. By axis, it is first reached at 1.35 eV along a, 1.61 eV along b and 1.31 eV along c.", "Up to 8 eV, the mean ε₂, smoothed by 0.1 eV, has peaks of 10 at 4.0 eV and 11 at 5.6 eV.", "Light of 589 nm lies above the direct gap, so the index there is the real part of a complex one, which we haven't tested and which can change fast with the wavelength. The mean index rises by 0.2365 from 656 to 486 nm, for an Abbe number of 8.7, which doesn't count, since the crystal absorbs at or near those wavelengths.", "Sunlight (AM1.5G) offers 38.0 mA/cm² above the band gap of 1.24 eV, of which a film 500 nm thick on a mirror, with no reflection at its front, absorbs 33.6. With only the radiative loss of a perfect absorber with that gap, a film's efficiency would be 29.2%.", "Spin–orbit coupling, which is left out, narrows the least direct gap by 0.27 eV, and may move the onsets by as much. The absorption at 589 nm could then be much stronger."]}, "run_times": {"this_property": ["HSE06 single point with band energies (18 atoms, 24 k-points, bands at 4 k-points): 38 s on 32 vCPUs (AMD EPYC).", "r²SCAN+rVV10 single point with independent-particle optics (18 atoms, 81 k-points, 256 bands, k·p interpolation between the k-points): 79 s on 16 vCPUs (AMD EPYC).", "r²SCAN+rVV10 single point with independent-particle optics (18 atoms, 81 k-points, 1 k-point for the optics, 60 empty bands): 46 s on 16 vCPUs (AMD EPYC).", "Together these used 54 vCPU-minutes."]}}